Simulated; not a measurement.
{"formula": "Hf2FeGe", "space_group": "P2_1/m", "property": "electric field gradients and quadrupole couplings", "method": {"name": "r²SCAN", "program": "dft", "known_error": "In our tests on 74 crystals, none a known magnet or with a U, 83 quadrupole couplings lay typically 10% from the measured ones, but small ones can be far off, and in four salts with nearly degenerate d orbitals Fe's Mössbauer splittings were mostly 1.6 to 3 times too large."}, "notes": ["The gradients are for atoms at rest. Vzz is the tensor's principal value of largest size. A coupling is the size of eQVzz/h, for the isotope's tabulated quadrupole moment Q (Stone, IAEA, INDC(NDS)-0833, 2021). A site's number counts its element's sites in the structure's order.", "Spin–orbit coupling is left out, which can move the gradients at and beside Hf. In our tests it moved some heavy elements' by next to nothing, and Bi's in Bi₂Se₃ by over half.", "The gradients are those of the magnetic state, whose order, uneven filling of the orbitals or slight distortion can give a site a gradient or an asymmetry that the structure's symmetry forbids. Where it makes a site's atoms differ, the largest is given. An NQR line leaves out the hyperfine field of that order, which would split it.", "The remaining notes are on the crystal's structure and ground state.", "r²SCAN puts the magnetic metals Cr, Fe and Co too low in energy beside many of their compounds, so one that has been made can seem unstable, most of all where that element is among its competing phases.", "r²SCAN can give a metal moments that are too large, or that the real one lacks, and can choose the wrong order."], "caution": "Some of these results are doubtful; see the notes after them.", "values": {"sites": {"Hf1": {"Vzz_1e21_V_per_m2": -6.39, "asymmetry": 0.14, "isotope": "177Hf", "quadrupole_coupling_size_MHz": 520, "highest_NQR_line_MHz": 111}, "Hf2": {"Vzz_1e21_V_per_m2": 8.77, "asymmetry": 0.7, "isotope": "177Hf", "quadrupole_coupling_size_MHz": 715, "highest_NQR_line_MHz": 145}, "Fe": {"Vzz_1e21_V_per_m2": 5.31, "asymmetry": 0.0}, "Ge": {"Vzz_1e21_V_per_m2": 7.02, "asymmetry": 0.2, "Vzz_axis": "at 90° to its shortest bond (to Fe)", "isotope": "73Ge", "quadrupole_coupling_size_MHz": 33.3, "highest_NQR_line_MHz": 5.53}}}, "structure": {"cell": {"a": 5.396, "b": 3.968, "c": 7.225, "beta": 115.18}, "sites": [["Hf", "2e", 0.2012, 0.25, 0.4127], ["Hf", "2e", 0.7403, 0.25, 0.9375], ["Fe", "2e", 0.1262, 0.25, 0.7867], ["Ge", "2e", 0.6321, 0.25, 0.2876]], "relaxed_in": "r²SCAN", "starting_structure": "a guess, made by putting other elements into a structure that a learned potential had relaxed, and scaling its cell"}, "ground_state": {"method": "r²SCAN", "program": "dft", "energy_above_hull_meV_per_atom": 140, "magnetic_order": "antiferromagnetic"}, "notes_on_the_results": {"notes": ["By Löwdin's projections, Ge's p orbital along the axis of Vzz holds 1.06 electrons, and the two across it 1.13 each on average. These counts move charge from anions to cations, so they compare only between sites with like neighbours, and to about 0.03 electron. In our tests an imbalance of under 0.2 electron followed the gradient poorly.", "At Hf1, Hf2 and Fe, a coarser mesh of k-points may change the gradient by up to a quarter, or by 0.04 × 10²¹ V/m² where it is small."]}, "run_times": {"this_property": ["r²SCAN single point with electric field gradients, 2 runs (8 atoms, spin-polarised): 4.1 min (1,280 k-points) and 8.2 min (2,688 k-points) on 16 vCPUs (AMD EPYC).", "r²SCAN single point (8 atoms, 630 k-points, spin-polarised): 96 s on 16 vCPUs (AMD EPYC).", "Together these used 3.7 vCPU-hours."]}}